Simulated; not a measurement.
{"formula": "K2PdCl6", "space_group": "Fm-3m", "property": "band gap", "method": {"name": "HSE06, without phonons or spin–orbit coupling, but for the values that name the coupling", "program": "dft", "known_error": "We have no test on such crystals, and in our tests on nine compounds of Pd, Pt or Ir without moments, none an oxide, fluoride or chloride, HSE06 missed the measured gap by 0.3 eV on average, either way."}, "structure": {"cell": {"a": 9.758}, "sites": [["K", "8c", 0.25, 0.25, 0.25], ["Pd", "4a", 0, 0, 0], ["Cl", "24e", 0.2385, 0, 0]], "relaxed_in": "r²SCAN", "starting_structure": "a measured one from the Crystallography Open Database"}, "values": {"band_gap_eV": 2.25, "gap_type": "indirect, but nearly direct", "valence_top_at": "Γ", "conduction_bottom_at": "X", "least_direct_gap_eV": 2.27, "least_direct_gap_at": "X", "band_gap_with_spin_orbit_eV": 2.23}, "ground_state": {"method": "r²SCAN", "program": "dft", "energy_above_hull_meV_per_atom": 0, "band_gap_eV": 1.33, "magnetic_order": "none"}, "notes_on_the_results": {"notes": ["The gap with spin–orbit coupling is HSE06's, less the 0.02 eV that the coupling takes from the gap in r²SCAN on this structure."]}, "run_times": {"this_property": ["HSE06 single point (9 atoms, 4×4×4 k-mesh): 9 s on 16 vCPUs (AMD EPYC).", "r²SCAN+SOC single point with band energies (9 atoms, 4×4×4 k-mesh, with a search for the band edges over many further k-points): 9 s on 16 vCPUs (AMD EPYC).", "Together these used 4.8 vCPU-minutes.", "Of these, the runs added for a study of the band edges with spin–orbit coupling (methods run: r²SCAN+SOC) used 2.4 vCPU-minutes.", "A calculation may also rest on runs that weren't added for it."]}}